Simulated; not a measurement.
{"formula": "Cu", "space_group": "Fm-3m", "property": "dilute substitutional solute", "of": {"solute": "Ir"}, "method": {"name": "r²SCAN supercell, relaxed in a fixed cell and corrected for its strain", "program": "dft", "known_error": "In pure non-magnetic metals, plain r²SCAN missed 22 measured heats of solution by 0.13 eV on average and up to 0.5, 32 changes of volume by 0.6 Å³ and up to 3.8, with transition metals' the worst, and 18 bindings with a vacancy by 0.07 eV and up to 0.2, and all three heats at saturation were 0.3 to 0.7 eV too high."}, "notes": ["One atom of Ir took the place of one of Cu in a supercell of 64 atoms that repeats every 10.1 Å, and the atoms were relaxed in the fixed cell.", "No site between the atoms was calculated. Each relaxation kept its starting symmetry, so a lower form with less would have been missed. Zero-point motion and the entropy of vibrations are left out."], "caution": "The crystal's structure or ground state is in some doubt; see the notes after the results.", "values": {"replaces": "Cu", "heat_of_solution_from_its_element_eV": 0.25, "heat_of_solution_at_saturation_eV": 0.25, "change_of_volume_Å3_per_solute_atom": 3.7, "strongest_binding_with_a_neighbouring_vacancy_eV": -0.12}, "structure": {"cell": {"a": 3.577}, "sites": [["Cu", "4a", 0, 0, 0]], "relaxed_in": "r²SCAN", "starting_structure": "a measured one from the Crystallography Open Database"}, "ground_state": {"method": "r²SCAN", "program": "dft", "energy_above_hull_meV_per_atom": 0, "magnetic_order": "none"}, "notes_on_the_results": {"notes": ["Its heat of solution is 0.25 eV, counted from fcc Ir (space group Fm-3m). None of the compounds of Ir that were calculated would form first, so the heat at saturation is the same. The higher that is, the less dissolves.", "Relaxing moves the nearest atoms: 12 Cu by 0.03 Å outwards on average. By the cell's stress and the host's bulk modulus, each atom of Ir would swell the crystal by 3.7 Å³, or 33% of a mean atom's volume. The Ir has next to no moment.", "Its binding energy with a vacancy of Cu at 2.53 Å is −0.12 eV, so they repel. There the Ir moves 0.03 Å towards the empty site. That is counted from the solute and the vacancy in cells of their own, with every cell corrected for its strain.", "The remaining notes are on the crystal's structure and ground state.", "Only estimates put some other structures of this formula higher, so one may still be lower. They rest partly on a stored DFT result in the DFT code's r²SCAN+rVV10, shifted by a fit to the scale of the DFT code's r²SCAN, and partly on structures that a learned potential relaxed, and DFT didn't."]}, "run_times": {"this_property": ["Choice of a supercell: 6 s on 16 vCPUs (AMD EPYC).", "r²SCAN single point, 3 runs (1 atom, 24×24×24 k-mesh): 4 to 5 s each on 4 vCPUs (AMD EPYC), summing to 14 s.", "r²SCAN single point, 7 runs: from 35 s (63 atoms, 3×3×3 k-mesh, spin-polarised) to 5.5 min (63 atoms, 6×6×6 k-mesh) on 16 vCPUs (AMD EPYC), summing to 13 min.", "r²SCAN relaxation in a fixed cell, 6 runs (3×3×3 k-mesh, 4 steps): from 20 s to 2.4 min (both of those: 64 atoms) on 16 vCPUs, summing to 5.0 min.", "Together these used 5.0 vCPU-hours.", "Its runs, timed or not, include those on the perfect crystal, but not any shared ones behind its elements' energies and its competing phases."]}}